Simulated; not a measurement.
{"formula": "TlPmGeCl6", "space_group": "P-31c", "property": "effective masses", "method": {"name": "r²SCAN+rVV10 without spin–orbit coupling or phonons, as the bare bands' conductivity masses, averaged over each edge's carriers at 300 K", "program": "Our DFT code and BoltzTraP2 26.3.1", "known_error": "Without spin–orbit coupling, masses in compounds of Tl, Pb, Bi, Po or At can be far off, and in our tests on two lead chalcogenides were about four times the measured ones or more."}, "notes": ["A carrier's mass is the harmonic mean over directions.", "The distance to the next band is the least at one k-point, among the states within 0.1 eV of the edge.", "Spin–orbit coupling on its heavy atoms can change the masses markedly.", "Real 4f levels, which are left out, can lie within the gap, and then take the place of a band edge.", "Coordinates of k are in the reciprocal axes of the conventional cell.", "The remaining notes are on the crystal's structure and ground state.", "Pm is calculated as trivalent, with its 4f electrons held in the core, so their moment and levels are left out. Its PAW file is pslibrary's, regenerated with an added f projector that was set by agreement with VASP.", "The gap in r²SCAN+rVV10 is usually too narrow, but the 4f levels that are left out, above all Pr's and Tb's, can really lie inside a wide gap, and make the real one narrower still.", "With spin–orbit coupling a gap in r²SCAN+rVV10 is usually too narrow, so it needn't be nearer the real one than the gap without.", "The ground state's values with spin–orbit coupling are our DFT code's without it, plus the changes that VASP finds in r²SCAN, since our DFT code can't add it with our PAW files that hold 4f electrons in the core."], "caution": "Some of these results are doubtful; see the notes after them.", "values": {"electron_mass_mₑ": 2.3, "electron_masses_by_direction_mₑ": {"in the ab plane": 2.4, "along c": 2.1}, "electron_density_of_states_mass_mₑ": 5.6, "effective_density_of_conduction_states_at_300_K_per_cm3": 3.3e+20, "conduction_bottom_at": "near k = (0.34, 0.26, 0)", "distance_to_the_next_conduction_band_eV": 0.0, "hole_mass_mₑ": 1.2, "hole_masses_by_direction_mₑ": {"in the ab plane": 1.3, "along c": 1.0}, "hole_density_of_states_mass_mₑ": 1.1, "effective_density_of_valence_states_at_300_K_per_cm3": 2.9e+19, "valence_top_at": "Γ", "distance_to_the_next_valence_band_eV": 0.26}, "structure": {"cell": {"a": 7.033, "c": 13.084}, "sites": [["Tl", "2b", 0, 0, 0], ["Pm", "2c", "1/3", "2/3", 0.25], ["Ge", "2d", "2/3", "1/3", 0.25], ["Cl", "12i", 0.0068, 0.3776, 0.6332]], "relaxed_in": "r²SCAN+rVV10", "starting_structure": "a calculated one from the Alexandria database"}, "ground_state": {"method": "r²SCAN+rVV10", "program": "our DFT code", "energy_above_hull_meV_per_atom": 90, "magnetic_order_without_4f_moments": "none"}, "notes_on_the_results": {"notes": ["A check of the slopes at some points suggests that the interpolation makes the electrons about 8% too light.", "The remaining notes are on the crystal's structure and ground state.", "The ground state's band edges weren't searched for again with spin–orbit coupling, so its gap with that may be too wide."]}, "run_times": {"this_property": ["Our DFT code, r²SCAN+rVV10 single point with band energies, 6 runs (18 atoms, 32 k-points): from 11 s (bands at 24 k-points) to 68 s (bands at 320 k-points) on 16 vCPUs (Intel Xeon), summing to 3.1 min.", "Our DFT code, r²SCAN+rVV10 single point with band energies (18 atoms, 32 k-points, bands at 1 k-point): 31 s on 4 vCPUs (Intel Xeon).", "BoltzTraP2, band interpolation and Boltzmann transport (18 atoms, 12 bands, 223 irreducible k-points): 24 s on 4 vCPUs (Intel Xeon).", "Together these used 54 vCPU-minutes."]}}